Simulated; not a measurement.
{"formula": "Y2Co2SnSiC", "space_group": "Cm", "property": "magnetic moments under pressure", "method": {"name": "r²SCAN, from cells of slightly less and more volume with the shape and atoms relaxed, at 0 K", "program": "dft", "known_error": "In our tests of r²SCAN on three strongly magnetic metals, the net moment's fall with pressure was within 12% of the measured one in two of them, but three times too small in YFe₂, and in 29 crystals whose d ln m/d ln V was 1 or more, another meta-GGA found no magnetic order in half, and typically differed by a factor of two in the rest."}, "notes": ["The values leave out spin–orbit coupling.", "The remaining notes are on the crystal's structure and ground state.", "r²SCAN puts the magnetic metals Cr, Fe and Co too low in energy beside many of their compounds, so one that has been made can seem unstable, most of all where that element is among its competing phases.", "r²SCAN can give a metal moments that are too large, or that the real one lacks, and can choose the wrong order."], "values": {"log_moment_slope_with_log_volume": 3.13, "hydrostatic_bulk_modulus_GPa": 110}, "structure": {"cell": {"a": 10.952, "b": 3.975, "c": 6.993, "beta": 128.89}, "sites": [["Y", "2a", 0, 0, 0], ["Y", "2a", 0.1156, 0, 0.5736], ["Co", "2a", 0.3558, 0, 0.1737], ["Co", "2a", 0.7323, 0, 0.3361], ["Sn", "2a", 0.3994, 0, 0.5806], ["Si", "2a", 0.7237, 0, 0.9968], ["C", "2a", 0.5489, 0, 0.272]], "relaxed_in": "r²SCAN", "starting_structure": "a calculated one from the Open Quantum Materials Database"}, "ground_state": {"method": "r²SCAN", "program": "dft", "energy_above_hull_meV_per_atom": 103, "magnetic_order": "antiferromagnetic"}, "notes_on_the_results": {"notes": ["With 2% less and more volume (steps of 0.02 in ln V), and the shape and atoms relaxed, in the same magnetic order, the pressure changes by +2.31 and −2.10 GPa, which is a bulk modulus of 110 GPa. Each 1% of volume changes a by 0.37%, b by 0.27% and c by 0.36%, and the angles too.", "The integral of the spin density's size, which is 0.28 μB per atom, changes by −6.45% when squeezed and by +6.06% when stretched, so d ln m/d ln V is 3.13."]}, "run_times": {"this_property": ["r²SCAN relaxation in a fixed cell, 7 runs (28 atoms, 210 k-points, spin-polarised): from 3.3 min (4 steps) to 9.4 min (5 steps) on 16 vCPUs (Intel Xeon), summing to 40 min."]}}